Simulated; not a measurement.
{"material": "amorphous Hf₇₀Sc₃₀ oxynitride with 50% N", "nominal_atomic_percent": {"Hf": 28.23, "N": 29.84, "O": 29.84, "Sc": 12.1}, "how_its_cells_were_made": "The learned potential PET-MAD-S 1.6 cooled 6 melts of about 101 atoms (starting temperature 4200 to 4500 K) at 96 to 300 K/ps, with its pressure corrected to DFT's, to 45% of their starting temperature, and then to 300 K in a few ps. VASP, in r²SCAN+rVV10 without spin, then relaxed each glass's atoms and volume at 0 K. Springs kept the hot anions from pairing. So fast a quench leaves more disorder than a real glass has, and the composition may really crystallise or unmix.", "cells": 6, "density": {"method": "The volume that VASP's r²SCAN+rVV10 gave after the learned potential's quench.", "known_error": "It was 4% from the measured density (root mean square) in 45 oxide glasses and dense films.", "g_per_cm3": 8.35}, "thermal_conductivity": {"method": "Calculated by the harmonic theory of Allen and Feldman, in r²SCAN+rVV10 without spin, by our plane-wave PAW DFT code. That relaxed each cell's atoms again at its volume, to 0.003 eV/Å, and found its force constants by perturbation theory, at 500 eV and Γ. They were interpolated to 4×4×4 wavevectors, with the long-ranged forces of the Born charges. A mode's diffusivity sums its couplings to the others by the heat flux, and we gave that sum's delta function a Gaussian's standard deviation of 1.1 to 1.2 meV, which is four spacings of the lower half of the modes. The modes have Bose–Einstein statistics, and the structure is frozen at every temperature. Anharmonicity, the long free paths of sound waves, any electrons' heat and a film's interfaces are left out.", "known_error": "It usually reads low, and it failed its check on films. For about 55 bulk oxide glasses at room temperature, it gave a median 0.8 of the measured value, and 0.65 to 1.1 for eight in ten. About a quarter of those were measured as diffusivities, which we multiplied by our own heat capacities. For 19 oxide and nitride films the median was 0.8 too, but that range was 0.5 to 1.6, and it predicted the changes between one laboratory's films no better than assuming none. In–Zn and In–Ga–Zn oxides read 0.45 to 0.75, and no oxide of Hf or Zr could be checked. Other temperatures are nearly unchecked, and the cold values can be much lower still, as Si₃N₄'s was at 100 K.", "numerical_tests": "In tests on three to fourteen oxide cells each, other k-points, a higher cutoff or HSE06 moved the value at 300 K by under 2%. Twice the atoms moved Al₂O₃'s by 2%, and SiO₂'s by −1 ± 8%. VASP's force constants, with our own sum, agreed within 3% in two cells.", "cautions": ["Some of these results are doubtful; see the notes after them."], "at_300_k_w_per_m_k": 0.798, "its_standard_error_over_the_cells": 0.01, "by_cell_at_300_k_w_per_m_k": {"1": 0.79, "2": 0.777, "3": 0.821, "4": 0.745, "5": 0.824, "6": 0.831}, "thermal_diffusivity_at_300_k_mm2_per_s": 0.329, "by_temperature_w_per_m_k": {"100 K": 0.395, "150 K": 0.54, "200 K": 0.653, "250 K": 0.737, "300 K": 0.798, "400 K": 0.875, "500 K": 0.918, "600 K": 0.944}, "notes_on_the_results": {"cautions": ["In cells 4 and 5, some interpolated modes away from Γ are imaginary, and are left out.", "In cells 4 and 5, halving or doubling the Gaussian changes the value at 100 K by 11 to 16%."]}}, "minimum_thermal_conductivity": {"method": "Cahill and Pohl's formula, for comparison, with the speeds of sound from Voigt's averages of VASP's r²SCAN+rVV10 elastic constants. For those a learned potential proposed how the ions follow a strain.", "known_error": "For about 75 oxides and nitrides, the value at 300 K was a median 1.0 times the measured one, and 0.7 to 1.6 for eight in ten. Such cells' Young's moduli average about a fifth under the measured ones, so the speeds are probably a tenth low.", "longitudinal_and_transverse_speeds_km_per_s": [5.01, 2.63], "at_300_k_w_per_m_k": 0.93, "at_high_temperature_w_per_m_k": 1.0}, "thermodynamics": {"method": "Our harmonic sums over the same r²SCAN+rVV10 modes of our DFT code, at constant volume.", "known_error": "They weren't checked against measurements. They leave out anharmonicity, expansion, the glass transition and the configurational entropy.", "heat_capacity_j_per_g_k": {"100 K": 0.122, "150 K": 0.182, "200 K": 0.229, "250 K": 0.265, "300 K": 0.291, "400 K": 0.324, "500 K": 0.343, "600 K": 0.355}, "vibrational_entropy_at_300_k_j_per_k_and_mole_of_atoms": 20.1, "zero_point_energy_mev_per_atom": 67.9}, "vibrations": {"method": "Our sums over the same harmonic r²SCAN+rVV10 modes and Allen–Feldman diffusivities of our DFT code, with the cells pooled. A participation ratio is 1 where all atoms share a mode's energy equally.", "known_error": "They weren't checked against measurements. In four cells of various glasses, VASP's wavenumbers agreed within about 5 cm⁻¹ (root mean square). So small a cell describes the lowest band poorly, and overstates a localised mode's participation ratio.", "columns": ["per cent of the modes", "their mean diffusivity in mm²/s", "per cent of the conductivity at 300 K", "their mean participation ratio at Γ", "per cent of the infrared intensity at Γ, by the Born charges of every cell"], "by_wavenumber_per_cm": {"0 to 50": [1.6, 1.01, 6.6, 0.16, 0.1], "50 to 100": [8.1, 0.48, 15.4, 0.22, 0.7], "100 to 150": [10.8, 0.371, 15.6, 0.24, 1.3], "150 to 200": [8.9, 0.315, 10.7, 0.3, 2.5], "200 to 250": [7.5, 0.248, 6.8, 0.31, 4.8], "250 to 300": [6.8, 0.228, 5.4, 0.28, 7.6], "300 to 350": [7.0, 0.272, 6.2, 0.31, 14.7], "350 to 400": [6.8, 0.296, 6.3, 0.32, 15.3], "400 to 450": [6.8, 0.306, 6.0, 0.31, 13.4], "450 to 500": [7.2, 0.292, 5.6, 0.3, 11.1], "500 to 550": [7.0, 0.287, 4.9, 0.29, 9.9], "550 to 600": [5.4, 0.295, 3.5, 0.29, 6.2], "600 to 650": [4.0, 0.296, 2.4, 0.26, 4.6], "650 to 700": [3.7, 0.304, 2.0, 0.25, 2.6], "700 to 750": [3.5, 0.277, 1.5, 0.21, 2.3], "750 to 800": [2.9, 0.196, 0.8, 0.13, 1.7], "800 to 850": [1.6, 0.103, 0.2, 0.08, 1.0], "850 to 900": [0.4, 0.06, 0.0, 0.03, 0.3], "900 to 950": [0.1, 0.003, 0.0, 0.03, 0.0]}}, "dielectric_response": {"method": "Perturbation theory in r²SCAN+rVV10 by our DFT code, on a shifted 2×2×2 mesh, with the ions' part from the harmonic modes at Γ. One soft mode can dominate that part in a cell, so these are medians over every cell.", "known_error": "These weren't themselves checked against measurements. In 356 oxide cells both constants were a median 2% above those of a method in VASP, whose static constant erred by about 25% against measured oxides. That one was 1.6 to 1.8 times too high for five of nine films with much La or Zr, and only 0.4 to 0.6 of the four highest measured constants, those of Nb₂O₅, SrTa₂O₆, LaLuO₃ and a bismuth borate.", "electronic_dielectric_constant": 5.96, "static_dielectric_constant": 24.7, "mean_born_charges_e": {"Hf": 4.75, "N": -3.32, "O": -2.72, "Sc": 3.8}}, "notes_on_the_results": {"remarks": ["4 of the 6 melts showed Bragg peaks at first, and ended amorphous only when cooled again, faster."]}, "run_times": ["r²SCAN+rVV10 relaxation, perturbation theory with a field and Allen–Feldman sums in our DFT code, 6 runs (99 to 104 atoms): 777 to 1,039 s each on 16 vCPUs (AMD EPYC)."]}